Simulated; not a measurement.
{"material": "amorphous SiO₂/largely crystalline HfO₂ with an oxide layer of 50% Be and 50% In", "family": "dipole layers between amorphous silica and largely crystalline hafnia", "design": {"dopant": "Be", "codopant": "In", "share": 50}, "added_cations_1e14_per_cm2": {"Be": 3.63, "In": 3.63}, "method": "Learned potentials made this structure. NEP89 quenched the two films, and PET-MAD relaxed them, and then, with every mass set to 25 u, melted the middle of the stack at 5000 K, held it at 3200 K for 4.5 ps, cooled it to 1400 K in 9 ps and then to 100 K, and relaxed it. r²SCAN at 500 eV (PAW, Γ point, dipole correction) then relaxed it for up to 12 steps, towards 0.12 eV/Å. Atoms tagged 0 stayed where the potentials put them, and those tagged 2 moved as one body. The undoped stacks' and crystalline oxides' values were calculated beforehand in the DFT code, with the same PAW files. A threshold shift is the vacuum step of a blank, which is the same stack with a layer of HfO₂, less this stack's.", "check_against_measurements": "This method missed its check: for six elements, differences between mean shifts were 0.32 V off, where 0.25 was allowed and predicting no change gives 0.44. That supports a large change's direction, and not its size. The other quantities are unchecked. No measured shift was compared for Be. No measured shift was compared for In.", "limits": "There is no silicon channel, gate metal or fixed charge, and the layer was put at the interface by hand. The potentials have no explicit long-range electrostatics. PET-MAD's energies favour large dipoles more than r²SCAN's do, so it probably exaggerates differences between layers. The slab's free faces can set its gap. The melt's height is fixed by an assumed volume for each oxide, which the added thickness mostly repeats.", "note": "This is one small glass. Its step scatters from glass to glass by 0.6 to 1.2 V, depending on the layer, so only the mean of many is a prediction. A state's shares are as the DFT code divides it among the atoms, and another division would give other shares.", "zero_of_the_shifts": "The blank only adds HfO₂ to HfO₂, which should shift nothing, yet its vacuum step lies 0.26 ± 0.05 V from that of the stack with no layer, for an unknown cause. So the zero of these shifts is unsure by about that much, and those from the blank were mostly more negative than the measured ones. This layer's mean shift is negative from the blank and positive from the stack with no layer, so the calculation doesn't show which way it moves a threshold.", "threshold_shift_of_all_cells_V": {"mean": -0.078, "standard_error": 0.077, "cells": 125, "mean_from_the_stack_with_no_layer": 0.182}, "r2SCAN": {"vacuum_step_hafnia_less_silica_eV": -1.654, "slab_gap_eV": 3.523, "highest_filled_state_shares": {"Si": 0.07, "O": 0.93, "Hf": 0.0, "In": 0.0, "Be": 0.0}, "lowest_empty_state_shares": {"Si": 0.03, "O": 0.56, "Hf": 0.13, "In": 0.27, "Be": 0.01}, "threshold_shift_V": 0.25, "largest_force_left_eV_per_angstrom": 0.101, "dopants": {"Be": {"effective_coordination_number": 3.29, "oxygen_bond_angstrom": 1.609, "share_of_its_oxygens_on_Si": 0.38, "share_of_its_oxygens_on_Hf": 0.62}, "In": {"effective_coordination_number": 4.09, "oxygen_bond_angstrom": 2.059, "share_of_its_oxygens_on_Si": 0.53, "share_of_its_oxygens_on_Hf": 0.53}}, "Si_O_Si_bridges": 40, "oxygens_on_one_Si": 15, "O_O_bonds": 0}, "structure_from_the_learned_potentials": {"cell_angstrom": [10.5, 10.5, 28.0], "elements": "Si O Si O O Si Si O Si O O O O Si O Si O O O O Si O Si O O Si Si Si O O O O Si O O Si O O O Si O O O Si O Si O O O O O O O Si Si O O O O O O O Si Si Si O Si O O Si O O O Hf O O O Hf Hf O Hf O O O O O O O O O O Hf O O O Hf O O O Hf O O O O O Hf O O O Hf O Hf O Hf Hf O Hf O O O O O Hf Hf O Hf Hf O O O Hf O Hf Hf O O Hf O O O Hf O Hf Hf In Be O Be O O In In Be O O O In O Be O O O", "tags": "000011000110111111111010000111101010110101001101010011001110000000001100122111212212122122211111112122112221221221221211122211112212211221222111111111111111111111", "positions_angstrom": [[4.75, 7.036, 8.515], [2.42, 5.132, 5.769], [0.911, 1.338, 6.034], [9.968, 1.146, 5.265], [7.68, 0.698, 11.912], [7.506, 5.804, 9.179], [4.015, 5.354, 6.147], [6.361, 6.863, 8.725], [9.177, 10.267, 5.698], [10.287, 8.416, 9.656], [4.276, 1.506, 11.992], [8.077, 5.046, 7.868], [0.798, 5.747, 13.693], [3.634, 0.722, 10.741], [6.963, 4.874, 10.409], [9.248, 7.699, 10.671], [2.36, 4.318, 10.566], [10.093, 7.289, 12.034], [3.994, 9.629, 11.0], [2.251, 8.576, 9.305], [1.925, 4.798, 9.202], [4.184, 5.686, 7.756], [3.194, 8.3, 10.611], [8.884, 2.545, 7.98], [4.571, 6.675, 5.359], [6.017, 2.934, 6.122], [1.333, 4.062, 6.363], [8.235, 1.351, 10.605], [2.434, 7.679, 11.861], [7.902, 8.435, 11.057], [2.023, 0.867, 10.662], [9.097, 10.41, 7.338], [1.448, 4.506, 14.702], [2.568, 8.235, 5.378], [4.514, 1.03, 9.36], [8.727, 3.839, 7.007], [0.192, 3.637, 15.126], [7.18, 1.113, 9.422], [7.56, 3.459, 5.917], [9.759, 6.098, 13.095], [10.188, 4.301, 6.37], [8.598, 2.903, 10.818], [1.618, 2.688, 5.528], [0.97, 7.788, 8.731], [1.19, 6.185, 8.862], [9.454, 0.681, 13.812], [4.386, 8.223, 7.455], [10.358, 0.865, 12.484], [6.209, 0.022, 7.374], [9.714, 0.859, 9.864], [0.701, 8.116, 7.196], [10.209, 9.089, 5.178], [2.627, 3.685, 14.014], [7.846, 4.117, 11.546], [6.171, 10.5, 5.744], [0.667, 1.459, 7.634], [8.861, 6.402, 9.796], [6.884, 3.585, 12.719], [4.199, 7.168, 10.006], [5.818, 1.536, 5.283], [7.659, 10.104, 5.168], [1.819, 3.884, 7.884], [4.148, 8.184, 5.832], [5.887, 1.155, 8.484], [1.2, 8.951, 5.892], [4.926, 4.071, 5.73], [9.696, 1.158, 8.224], [5.078, 9.391, 5.243], [9.037, 4.939, 12.282], [7.219, 3.028, 14.201], [1.77, 10.483, 5.904], [5.759, 2.565, 7.693], [7.809, 4.122, 15.206], [4.329, 2.518, 22.408], [0.329, 9.522, 20.819], [6.806, 4.245, 19.182], [4.231, 0.861, 18.829], [5.435, 9.59, 18.696], [6.995, 7.768, 21.305], [1.345, 9.771, 17.059], [4.332, 6.017, 22.406], [3.186, 0.769, 22.829], [9.427, 0.725, 18.881], [5.628, 7.767, 22.777], [8.448, 6.211, 17.212], [0.331, 6.02, 20.819], [5.58, 9.521, 20.821], [0.36, 6.908, 17.051], [0.376, 4.268, 22.774], [8.105, 2.518, 21.016], [8.108, 6.018, 21.014], [4.704, 9.475, 15.477], [6.156, 7.728, 19.008], [0.481, 8.491, 15.06], [4.045, 2.706, 17.014], [5.405, 5.808, 18.658], [9.311, 7.95, 19.155], [1.511, 0.784, 19.166], [8.436, 4.268, 22.827], [10.112, 6.201, 18.81], [5.577, 2.519, 20.82], [3.188, 7.769, 22.828], [5.808, 4.716, 16.938], [1.498, 7.868, 19.09], [0.326, 2.517, 20.816], [9.581, 2.517, 22.404], [3.185, 4.269, 22.832], [4.2, 4.217, 19.177], [5.627, 4.267, 22.776], [9.584, 9.517, 22.407], [6.804, 0.661, 19.126], [9.58, 6.017, 22.404], [0.379, 0.769, 22.776], [7.902, 4.21, 17.176], [1.744, 4.268, 21.303], [2.858, 9.519, 21.017], [2.751, 0.834, 17.434], [5.58, 6.018, 20.82], [6.31, 9.922, 16.838], [8.876, 6.693, 14.3], [1.362, 4.261, 19.095], [8.438, 0.77, 22.831], [4.331, 9.519, 22.406], [6.994, 0.768, 21.306], [9.226, 2.369, 16.987], [0.057, 9.48, 18.758], [9.284, 7.632, 15.97], [6.667, 2.365, 17.182], [2.855, 2.519, 21.018], [2.858, 6.017, 21.017], [5.342, 2.604, 18.768], [5.628, 0.77, 22.778], [1.744, 0.768, 21.302], [2.315, 7.662, 17.063], [5.681, 2.681, 14.773], [8.106, 9.519, 21.023], [1.746, 7.768, 21.303], [3.645, 6.437, 17.858], [8.437, 7.766, 22.831], [0.378, 7.77, 22.775], [6.993, 4.268, 21.303], [1.327, 2.295, 17.075], [8.003, 0.722, 17.42], [0.071, 2.551, 18.698], [1.809, 7.739, 13.695], [0.28, 9.918, 15.829], [3.244, 8.057, 15.22], [0.067, 2.308, 15.886], [8.771, 9.715, 14.058], [9.274, 9.546, 16.85], [7.243, 9.384, 12.687], [3.85, 2.132, 13.816], [0.61, 0.879, 11.157], [3.568, 0.588, 15.376], [8.277, 1.788, 14.223], [5.649, 9.207, 13.861], [2.78, 4.352, 17.577], [0.01, 0.827, 15.134], [5.434, 3.223, 16.253], [3.814, 9.21, 17.493], [9.391, 4.269, 18.679], [2.128, 5.414, 15.915]]}, "structure_after_r2SCAN": {"cell_angstrom": [10.5, 10.5, 28.0], "elements": "Si O Si O O Si Si O Si O O O O Si O Si O O O O Si O Si O O Si Si Si O O O O Si O O Si O O O Si O O O Si O Si O O O O O O O Si Si O O O O O O O Si Si Si O Si O O Si O O O Hf O O O Hf Hf O Hf O O O O O O O O O O Hf O O O Hf O O O Hf O O O O O Hf O O O Hf O Hf O Hf Hf O Hf O O O O O Hf Hf O Hf Hf O O O Hf O Hf Hf O O Hf O O O Hf O Hf Hf In Be O Be O O In In Be O O O In O Be O O O", "tags": "000011000110111111111010000111101010110101001101010011001110000000001100122111212212122122211111112122112221221221221211122211112212211221222111111111111111111111", "positions_angstrom": [[4.75, 7.036, 8.515], [2.42, 5.132, 5.769], [0.911, 1.338, 6.034], [9.968, 1.146, 5.265], [7.736, 0.729, 11.93], [7.508, 5.816, 9.16], [4.015, 5.354, 6.147], [6.361, 6.863, 8.725], [9.177, 10.267, 5.698], [10.288, 8.455, 9.62], [4.29, 1.528, 11.945], [8.077, 5.046, 7.868], [0.764, 5.824, 13.616], [3.633, 0.726, 10.712], [6.968, 4.88, 10.376], [9.228, 7.751, 10.608], [2.315, 4.276, 10.578], [10.051, 7.346, 11.975], [4.009, 9.636, 10.973], [2.258, 8.596, 9.258], [1.877, 4.775, 9.221], [4.184, 5.686, 7.756], [3.187, 8.325, 10.568], [8.884, 2.545, 7.98], [4.571, 6.675, 5.359], [6.017, 2.934, 6.122], [1.333, 4.062, 6.363], [8.25, 1.364, 10.594], [2.371, 7.728, 11.79], [7.886, 8.507, 10.96], [2.019, 0.853, 10.66], [9.097, 10.41, 7.338], [1.432, 4.594, 14.61], [2.568, 8.235, 5.378], [4.502, 1.022, 9.33], [8.727, 3.839, 7.007], [0.185, 3.704, 15.01], [7.166, 1.115, 9.443], [7.56, 3.459, 5.917], [9.726, 6.151, 13.028], [10.188, 4.301, 6.37], [8.632, 2.918, 10.783], [1.618, 2.688, 5.528], [0.97, 7.788, 8.731], [1.187, 6.189, 8.891], [9.388, 0.71, 13.752], [4.386, 8.223, 7.455], [10.341, 0.881, 12.457], [6.209, 0.022, 7.374], [9.719, 0.863, 9.858], [0.701, 8.116, 7.196], [10.209, 9.089, 5.178], [2.638, 3.818, 13.914], [7.857, 4.124, 11.497], [6.171, 10.5, 5.744], [0.667, 1.459, 7.634], [8.859, 6.432, 9.765], [6.875, 3.576, 12.638], [4.186, 7.173, 9.999], [5.818, 1.536, 5.283], [7.659, 10.104, 5.168], [1.819, 3.884, 7.884], [4.148, 8.184, 5.832], [5.887, 1.155, 8.484], [1.2, 8.951, 5.892], [4.926, 4.071, 5.73], [9.696, 1.158, 8.224], [5.078, 9.391, 5.243], [9.022, 4.967, 12.239], [7.189, 3.071, 14.139], [1.77, 10.483, 5.904], [5.759, 2.565, 7.693], [7.799, 4.198, 15.092], [4.334, 2.618, 22.275], [0.334, 9.622, 20.687], [6.813, 4.346, 19.048], [4.233, 0.958, 18.706], [5.439, 9.69, 18.564], [7.0, 7.868, 21.172], [1.34, 9.863, 16.939], [4.336, 6.116, 22.274], [3.191, 0.868, 22.697], [9.422, 0.833, 18.763], [5.633, 7.866, 22.645], [8.436, 6.318, 17.099], [0.336, 6.12, 20.687], [5.584, 9.62, 20.689], [0.335, 7.048, 16.926], [0.381, 4.368, 22.642], [8.11, 2.618, 20.884], [8.112, 6.118, 20.882], [4.682, 9.561, 15.372], [6.164, 7.831, 18.878], [0.443, 8.61, 14.935], [4.032, 2.805, 16.904], [5.411, 5.912, 18.532], [9.309, 8.048, 19.067], [1.514, 0.876, 19.044], [8.44, 4.368, 22.695], [10.105, 6.317, 18.683], [5.581, 2.619, 20.688], [3.192, 7.869, 22.696], [5.791, 4.815, 16.812], [1.492, 7.961, 18.97], [0.331, 2.617, 20.684], [9.586, 2.617, 22.272], [3.19, 4.369, 22.7], [4.212, 4.32, 19.067], [5.632, 4.367, 22.644], [9.588, 9.617, 22.275], [6.807, 0.762, 18.999], [9.585, 6.117, 22.272], [0.384, 0.869, 22.644], [7.905, 4.318, 17.061], [1.749, 4.368, 21.171], [2.862, 9.619, 20.885], [2.747, 0.926, 17.321], [5.584, 6.118, 20.687], [6.304, 10.026, 16.712], [8.829, 6.758, 14.211], [1.377, 4.342, 18.978], [8.442, 0.87, 22.699], [4.336, 9.618, 22.274], [6.999, 0.868, 21.174], [9.217, 2.483, 16.878], [0.039, 9.584, 18.634], [9.251, 7.757, 15.844], [6.652, 2.468, 17.064], [2.859, 2.619, 20.886], [2.863, 6.117, 20.885], [5.339, 2.696, 18.651], [5.632, 0.87, 22.646], [1.748, 0.867, 21.17], [2.308, 7.756, 16.963], [5.646, 2.77, 14.692], [8.111, 9.618, 20.891], [1.751, 7.868, 21.171], [3.649, 6.538, 17.751], [8.442, 7.865, 22.698], [0.383, 7.869, 22.643], [6.998, 4.368, 21.171], [1.312, 2.369, 16.95], [7.999, 0.829, 17.292], [0.067, 2.655, 18.573], [1.77, 7.803, 13.625], [0.274, 10.003, 15.734], [3.215, 8.153, 15.122], [0.046, 2.384, 15.778], [8.711, 9.738, 14.03], [9.262, 9.644, 16.772], [7.22, 9.393, 12.613], [3.827, 2.236, 13.727], [0.595, 0.892, 11.132], [3.552, 0.676, 15.262], [8.211, 1.802, 14.227], [5.634, 9.217, 13.784], [2.793, 4.457, 17.463], [-0.043, 0.897, 15.06], [5.418, 3.326, 16.156], [3.806, 9.304, 17.388], [9.401, 4.374, 18.555], [2.088, 5.513, 15.824]]}, "run_times": ["melt and quench of 2 cells with the learned potential PET-MAD, 64 runs (162 atoms): 2,107 to 5,176 s each on 4 vCPUs (AMD EPYC, Intel Xeon).", "r²SCAN relaxation, 128 runs (162 atoms): 114 to 849 s each on 16 vCPUs (AMD EPYC, Intel Xeon).", "HSE06 single point, 4 runs (162 atoms): 663 to 802 s each on 16 vCPUs (Intel Xeon)."]}